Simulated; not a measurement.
{"formula": "LaCu6Ga6", "space_group": "Immm", "property": "electric field gradients and quadrupole couplings", "method": {"name": "r²SCAN", "program": "dft", "known_error": "In our tests on 74 crystals, 83 quadrupole couplings of various elements lay typically 10% from the measured ones, and within 25% four times in five, though small ones can be far off."}, "notes": ["The gradients are for atoms at rest. Vzz is the tensor's principal value of largest size. A coupling is the size of eQVzz/h, for the isotope's tabulated quadrupole moment Q (Stone, IAEA, INDC(NDS)-0833, 2021). A site's number counts its element's sites in the structure's order."], "caution": "Some of these results are doubtful; see the notes after them.", "values": {"sites": {"La": {"Vzz_1e21_V_per_m2": -4.96, "asymmetry": 0.66, "isotope": "139La", "quadrupole_coupling_size_MHz": 24.7, "highest_NQR_line_MHz": 5.05}, "Cu1": {"Vzz_1e21_V_per_m2": 2.28, "asymmetry": 0.58, "Vzz_axis": "along b", "isotope": "63Cu", "quadrupole_coupling_size_MHz": 12.1, "highest_NQR_line_MHz": 6.39}, "Cu2": {"Vzz_1e21_V_per_m2": 2.25, "asymmetry": 0.41, "Vzz_axis": "at 37° to its shortest bond (to Ga)", "isotope": "63Cu", "quadrupole_coupling_size_MHz": 12.0, "highest_NQR_line_MHz": 6.14}, "Ga1": {"Vzz_1e21_V_per_m2": -5.59, "asymmetry": 0.51, "isotope": "69Ga", "quadrupole_coupling_size_MHz": 23.1, "highest_NQR_line_MHz": 12.0}, "Ga2": {"Vzz_1e21_V_per_m2": 7.08, "asymmetry": 0.02, "isotope": "69Ga", "quadrupole_coupling_size_MHz": 29.3, "highest_NQR_line_MHz": 14.6}, "Ga3": {"Vzz_1e21_V_per_m2": 6.56, "asymmetry": 0.56, "isotope": "69Ga", "quadrupole_coupling_size_MHz": 27.1, "highest_NQR_line_MHz": 14.2}}}, "structure": {"cell": {"a": 5.105, "b": 8.614, "c": 8.79}, "sites": [["La", "2a", 0, 0, 0], ["Cu", "4h", 0, 0.2628, 0.5], ["Cu", "8k", 0.25, 0.25, 0.25], ["Ga", "4g", 0, 0.3496, 0], ["Ga", "4i", 0, 0, 0.3516], ["Ga", "4j", 0.5, 0, 0.2081]], "relaxed_in": "r²SCAN", "starting_structure": "a calculated one from the Alexandria database"}, "ground_state": {"method": "r²SCAN", "program": "dft", "energy_above_hull_meV_per_atom": 25, "magnetic_order": "none"}, "notes_on_the_results": {"notes": ["At Cu1, a coarser mesh of k-points changes the gradient by 8%.", "At Cu2, a coarser mesh of k-points changes the gradient by 8%.", "By Löwdin's projections, Cu1's d orbitals hold 9.72 electrons, and dxy + dx²−y² − (dxz + dyz)/2 − dz² is +0.01, with z along the axis of Vzz; Cu2's d orbitals hold 9.72 electrons, and dxy + dx²−y² − (dxz + dyz)/2 − dz² is +0.02, with z along the axis of Vzz. These counts move charge from anions to cations, so they compare only between sites with like neighbours, and to about 0.03 electron. A positive imbalance makes Vzz more positive, but uneven p orbitals, which aren't counted, often outweigh it.", "At La, Ga1, Ga2 and Ga3, a coarser mesh of k-points may change the gradient by up to a quarter, or by 0.04 × 10²¹ V/m² where it is small."]}, "run_times": {"this_property": ["r²SCAN single point with electric field gradients, 2 runs (13 atoms): 14 s (500 k-points) and 23 s (1,215 k-points) on 16 vCPUs (AMD EPYC).", "r²SCAN single point (13 atoms, 500 k-points): 22 s on 16 vCPUs (AMD EPYC).", "Together these used 16 vCPU-minutes."]}}